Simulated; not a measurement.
{"formula": "Y5Ge2Sb", "space_group": "I4/mcm", "property": "magnetic ground state among collinear orders", "method": {"name": "r²SCAN", "program": "dft", "known_error": "On metals with no moment on V to Ni or in an f shell in our tests, it told rightly whether a magnet has a net moment or is an antiferromagnet in 4 of 7, gave moments to 7 of 18 that have no magnetic order, and made weak magnets' moments several times too large. Its competing phases and elements may have used any of our builds. Put on one zero, their energies agreed within 0.13 meV per atom in nine of ten, but about one magnetic run in fifty ended in another state."}, "notes": ["The moments are spins alone, and a site's is that within a sphere whose radius is about 0.4 of its atom's shortest bond.", "A label such as Y1 counts that element's sites, in the structure's order.", "The values with spin–orbit coupling rest on a further run, with no atom moved and the spins started along c. All the others leave it out.", "The polarisation is averaged over about 0.1 eV.", "r²SCAN can give a metal moments that are too large, or that the real one lacks, and can choose the wrong order."], "caution": "Some of these results are doubtful; see the notes after them.", "values": {"magnetic_order": "ferromagnetic", "kind_of_order_is_decided_in_this_method": true, "net_moment_μB_per_formula_unit": 1.91, "magnetisation_T": 0.11, "site_moments_μB": {"Y1": 0.22, "Y2": 0.15, "Ge": -0.04, "Sb": -0.05}, "spin_polarisation_at_fermi_level_percent": 65, "with_spin_orbit": {"sizes_of_spin_moments_μB": {"Y": 0.16}, "net_spin_moment_μB_per_formula_unit": 1.98}, "without_it_on_the_same_k_points": {"sizes_of_spin_moments_μB": {"Y": 0.16}, "net_spin_moment_μB_per_formula_unit": 1.98}, "list_of_orders": [{"order": "parallel spins", "energy_meV_per_magnetic_atom": 0}, {"order": "spins opposed in half of the Y2–Y2 pairs at 3.47 Å and half of the Y1–Y1 pairs at 6.78 Å", "energy_meV_per_magnetic_atom": 9.1}, {"order": "spins opposed in all of the Y2–Y2 pairs at 3.47 Å and none of the Y1–Y1 pairs at 6.78 Å", "energy_meV_per_magnetic_atom": 12.0}]}, "structure": {"cell": {"a": 7.865, "c": 13.567}, "sites": [["Y", "4c", 0, 0, 0], ["Y", "16l", 0.1562, 0.6562, 0.1413], ["Ge", "8h", 0.3506, 0.8506, 0], ["Sb", "4a", 0, 0, 0.25]], "relaxed_in": "r²SCAN", "starting_structure": "a calculated one from the Alexandria database"}, "ground_state": {"method": "r²SCAN", "program": "dft", "energy_above_hull_meV_per_atom": 45}, "notes_on_the_results": {"notes": ["By their coarse meshes of k-points, the list's energies can be several meV off.", "This is the lowest state found from eight collinear starts. The list's distances and energies, per Y, are from rougher runs with fewer k-points, on the structure relaxed from parallel spins. With the two compared states relaxed and with the full k-points, the best other state lies 8.0 meV per Y higher. The list leaves out further states, from +22 up."]}}